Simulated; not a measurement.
{"formula": "MgCdO2", "space_group": "R3m", "property": "point defect", "of": {"defect": "Li on Cd's site"}, "method": {"name": "HSE06 supercell at one k-point, with the atoms held where r²SCAN left them after a search in PBEsol, and corrected for its size", "program": "VASP 6.6.1, with our DFT code for the band gap and the permittivities, and pydefect 0.10.1 for the correction", "known_error": "Only two deep acceptors' levels were checked, which were 0.06 and 0.13 eV deeper than measured; it binds localised holes less deeply than our study in r²SCAN, by up to 2 eV in the widest gaps."}, "notes": ["Charges from +1 to −1 were calculated, in a supercell of 64 atoms whose images lie 9.6 Å apart. There, at one mean-value k-point, away from Γ, VASP relaxed ten defect structures with PBEsol, and then, with r²SCAN, the best at each charge that the defect held. A relaxation stops, often at its first step in the second functional, once it is predicted to gain under 4 meV more in the first or 8 meV in the second, and that gain is counted. One that runs out of steps may have up to 50 meV left. The size correction (after Kumagai and Oba) uses a static permittivity of 7.1 to 8.0 by axis.", "This Li has no valence electron left to give once the defect's charge is −1, so at +1 the further holes are on the host's atoms. Only the nearest neighbours are listed, so longer bonds may be left out.", "The remaining notes are on the crystal's structure and ground state.", "The gap of an oxide of Zn, Cd, In or tetravalent Sn in r²SCAN is often half the real one."], "caution": "Some of these results are doubtful; see the notes after them.", "structure": {"cell": {"a": 3.37, "c": 17.02}, "sites": [["Mg", "3a", 0, 0, 0], ["Cd", "3a", 0, 0, 0.4965], ["O", "3a", 0, 0, 0.3676], ["O", "3a", 0, 0, 0.8858]], "relaxed_in": "r²SCAN", "starting_structure": "a calculated one from the Alexandria database"}, "values": {"host_band_gap_eV": 2.17, "stable_charges": [1, 0, -1], "further_charges_may_be_stable": true, "transition_levels": [{"charges": "+1/0", "above_valence_band_eV": 0.38, "below_conduction_band_eV": 1.79}, {"charges": "0/-1", "above_valence_band_eV": 0.61, "below_conduction_band_eV": 1.56}]}, "ground_state": {"method": "r²SCAN", "program": "our DFT code", "energy_above_hull_meV_per_atom": 153, "magnetic_order": "none"}, "notes_on_the_results": {"notes": ["VASP then ran HSE06 on three of the defect's structures and on the perfect cell, with the atoms held. Those are the states that were stable in r²SCAN or might become so, and the hybrid hasn't tested any other charge. The valence-band top is the perfect cell's highest level, moved by r²SCAN's step from its k-point to the true top, and the gap of 2.2 eV is HSE06's by our DFT code.", "As the Fermi level rises through the gap, the defect's charge goes from +1 to 0, then −1. (+1/0) lies 0.38 eV above the valence-band top and 1.79 eV below the conduction-band bottom. (0/−1) lies 0.61 eV above the valence-band top and 1.56 eV below the conduction-band bottom.", "Counting from the valence-band top, the study from r²SCAN's energies, in the same gap, has (0/−1) at 0.98 eV. That study's energy at a charge of 0 isn't plain r²SCAN's, whose self-interaction tends to spread a carrier. The trapped hole's energy is taken from its orbital, as calculated in the same structure without that carrier.", "At a charge of −1, it has 4 O at 1.95 to 2.21 Å, where Cd had 4 O at 2.17 to 2.19 Å. At a charge of 0, with one unpaired electron and 80% of the atoms' spin on one O, it has 3 O at 1.84 Å, where Cd had 4 O at 2.17 to 2.19 Å (of which 1 O is now 2.95 Å away), and lies 0.6 Å off the site. At a charge of +1, it has 4 O at 1.88 to 1.98 Å, where Cd had 4 O at 2.17 to 2.19 Å, and lies 0.3 Å off the site, and 2 O atoms have moved 0.9 Å off their sites, and two O have formed a bond of 1.54 Å.", "At a charge of +1, HSE06 leaves a force of 0.9 eV/Å, net of any in the perfect cell, on an atom, so that state might gain up to some tenths of an eV by relaxing. With self-interaction taken out, the study in r²SCAN traps a hole 0.98 eV from the valence-band top, at a charge of 0. Methods can differ by half an eV or more on such a carrier, even on one structure.", "No starting structure put a second hole into the first one's distortion, so a state with two may lie lower than any here, which would deepen its level or add one.", "The charge 0 is stable by only 0.11 eV, which is within this method's error, so it may not be stable at all.", "The remaining notes are on the crystal's structure and ground state.", "Another structure of this formula, one from OQMD in space group R-3m, lies 95 meV per atom below the crystal."]}, "run_times": {"this_property": ["Our DFT code, r²SCAN single point (4 atoms, 196 k-points): 5 s on 4 vCPUs (Intel Xeon).", "Our DFT code, HSE06 single point (4 atoms, 256 k-points): 11 s on 16 vCPUs (Intel Xeon).", "Our DFT code, r²SCAN single point with band energies (4 atoms, 432 k-points, bands at 4 k-points): 5 s on 4 vCPUs (Intel Xeon).", "Our DFT code, r²SCAN DFPT Γ-point phonons, permittivity and Born charges with their ground state (4 atoms, 500 k-points, further k-points of its own for the field's response): 18 s on 16 vCPUs (Intel Xeon).", "pydefect, finite-size charge corrections, 18 runs: 2 to 5 s each on 4 vCPUs, summing to 58 s.", "Its runs, timed or not, include those on the perfect crystal, and the semilocal search for the defect's structures."]}}